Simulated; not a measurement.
{"formula": "MnPdAs", "space_group": "Pnma", "property": "magnetic ground state among collinear orders", "method": {"name": "r²SCAN", "program": "dft", "known_error": "On metals of V to Ni other than oxides and halides in our tests, it told rightly whether a magnet has a net moment or is an antiferromagnet in 82 of 96, made strong magnets' net moments 14% too large on average, and gave moments to 13 of 22 that have no magnetic order. Its competing phases and elements may have used any of our builds. Put on one zero, their energies agreed within 0.13 meV per atom in nine of ten, but about one magnetic run in fifty ended in another state."}, "notes": ["The moments are spins alone, and a site's is that within a sphere whose radius is about 0.4 of its atom's shortest bond.", "The polarisation is averaged over about 0.1 eV.", "Moments that are too large can reverse the polarisation's sign, as they do in iron.", "In our tests r²SCAN made most magnetic metals' net moments too large, a few by over half. A weak moment can be several times too large, and even a large one may not be real.", "r²SCAN's large moments on Mn made several metals' volumes over 5% too large in our tests."], "caution": "Some of these results are doubtful; see the notes after them.", "values": {"magnetic_order": "ferromagnetic", "kind_of_order_is_decided_in_this_method": true, "net_moment_μB_per_formula_unit": 4.02, "magnetisation_T": 0.97, "site_moments_μB": {"Mn": 4.08, "As": -0.1}, "spin_polarisation_at_fermi_level_percent": 89, "list_of_orders": [{"order": "parallel spins", "energy_meV_per_magnetic_atom": 0}, {"order": "spins opposed in all of the Mn–Mn pairs at 3.37 Å, half at 3.50 Å and all at 7.44 Å", "energy_meV_per_magnetic_atom": 53}, {"order": "spins opposed in all of the Mn–Mn pairs at 3.37 Å, half at 3.50 Å and none at 7.44 Å", "energy_meV_per_magnetic_atom": 66}, {"order": "spins opposed in none of the Mn–Mn pairs at 3.37 Å, 1/4 at 3.50 Å and half at 7.44 Å", "energy_meV_per_magnetic_atom": 95}]}, "structure": {"cell": {"a": 6.459, "b": 3.869, "c": 7.7}, "sites": [["Mn", "4c", 0.0411, 0.25, 0.1864], ["Pd", "4c", 0.1402, 0.25, 0.571], ["As", "4c", 0.2354, 0.25, 0.8824]], "relaxed_in": "r²SCAN", "starting_structure": "a calculated one from the Open Quantum Materials Database"}, "ground_state": {"method": "r²SCAN", "program": "dft", "energy_above_hull_meV_per_atom": 30}, "notes_on_the_results": {"notes": ["By their coarse meshes of k-points, the list's energies can be several meV off.", "This is the lowest state found from 12 collinear starts. The list's distances and energies, per Mn, are from rougher runs with fewer k-points, on the structure relaxed from parallel spins. With the two compared states relaxed and with the full k-points, the best other state lies 36 meV per Mn higher. The list leaves out further states, from +98 up.", "The best other state, which lay at +53 meV per Mn in the rougher runs, has relaxed into a structure that differs from the ground state's by a strain of up to 2.7% and shifts of up to 0.10 Å. A start with parallel spins that is relaxed from there reaches no clearly lower form."]}}